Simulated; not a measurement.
{"material": "Au on BAs(001)", "family": "semiconductors under one contact", "design": {"semiconductor": "BAs", "face": "(001)", "contact": "Au"}, "name": "Au on BAs(001)", "semiconductor": "BAs", "semiconductor_face": "(001)", "contact": "Au", "contact_structure": "fcc", "contact_space_group": "Fm-3m", "spin": "none, so any magnetic order is left out", "terminating_element": null, "segregated_element": null, "method": "Periodic cells of alternating semiconductor and contact, each with two interfaces and its own orientation of the contact, which takes the strain. The learned potential PET-MAD chose each cell's endings and arrangement. Our DFT code then relaxed all but the semiconductor's middle in r²SCAN (PAW, 480 eV). A barrier joins r²SCAN's Fermi level to the bulk's HSE06 band edges through the electrostatic potential in that middle, with spin–orbit coupling in the valence edge. It and the interface energy are means of the cell's two interfaces. The interface energy is against the bulk semiconductor and the strained contact, whose strain energy is the learned potential's, at the chemical potentials given, and against the pure element for any added atoms. A relaxation has settled once its forces are under 0.12 eV/Å and the next step promises under 0.03 eV, or once they are under 0.35 eV/Å and two steps have gained under 0.03 eV.", "check_against_measurements": {"summary": "The calculated electron barriers were compared with 84 published values, for cleanly laid metals and a few silicides on 16 semiconductors, and their difference between two semiconductors under one contact was 0.42 eV off (root mean square), or 0.38 eV without two partly finished cases. Diamond, SiC, GaN and ZnO were then set aside, as their barriers had been 0.6 to 1.2 eV off in separate checks of changing the contact, and on the other eleven it was 0.30 eV off, against 0.58 eV for predicting none, with barriers that were 0.16 eV too low on average, and nearly 0.4 eV on ZnS, ZnTe and CdTe. The difference between two contacts on one III–V crystal was worse than predicting none, and so was that between two nitrides or other such compounds on Si or Ge. On Ge, counting a later comparison, six of the seven contacts that were calculated under 0.35 eV measure 0.49 to 0.60. The ordered alloys, InAs, GaSb, AlSb, AlP, BP, BAs, BeTe, CdSe, the polar faces of CdS, compound contacts on any of these but Si and Ge, hole barriers, interface energies and the effect of changing the face are unchecked.", "properties": {"electron barrier": {"bar": "missed, with an error in a change of 0.42 eV, against a bar of 0.40 and 1.50 for predicting no change, once two partly finished cases are counted", "least_change_taken_as_resolved": "0.45 eV"}}, "failed": {"a barrier's change between two contacts on one III–V crystal": "an error in a change of 0.22 eV, against a bar of 0.40 and 0.17 for predicting no change", "a barrier's change between two nitrides or other such compounds on Si or Ge": "an error in a change of 0.36 eV, against a bar of 0.40 and 0.26 for predicting no change"}}, "notes": ["arsenic's chemical potential is against its layers as r²SCAN relaxed them, which lie much further apart than in grey arsenic", "every interface is clean and at 0 K; the search lets the outer 3 to 4 Å of each crystal mix, which for a reactive metal can take up most or all of the contact, as that may be only 11 Å thick", "the search is short and can miss the lowest arrangement, and the barriers have no image lowering or band bending", "the k-mesh is shifted to leave out the zone's centre, so states at a band's very edge aren't sampled; a negative barrier means that the Fermi level lies in the band, and its size is rough", "VASP supplied the band edges' small steps from the k-mesh to the true extrema, and the spin–orbit shift"], "caution": "Some of these results are doubtful; see the notes after them.", "electron_barrier_eV": 1.21, "hole_barrier_eV": 0.55, "hse06_band_gap_eV": 1.76, "interface_energy_J_per_m2": 0.65, "values_are": "means over the cells", "cells_without_a_result": 0, "barrier_standard_error_eV": 0.08, "barrier_standard_error_is": "from the 0.14 eV by which such a contact's cells usually scatter", "chemical_potentials_against_the_elements_eV": {"B": -0.1, "As": -0.1, "Au": 0.0}, "cells": [{"contact_face": "(100)", "contact_strains_percent": [3.8, 3.8], "area_angstrom2": 45.8, "formula": "As40Au33B36", "electron_barrier_eV": 1.21, "hole_barrier_eV": 0.55, "interface_energy_J_per_m2": 0.67, "k_mesh": [4, 4, 1], "largest_force_eV_per_angstrom": 0.074, "relaxation_settled": true, "thickest_mixed_layer_angstrom": 0.0, "contact_atoms": 33, "contact_atoms_over_3.6_angstrom_from_the_semiconductors": 25, "structure_from_the_learned_potential": {"lattice_angstrom": [[6.769, 0.0, 0.0], [0.0, 6.769, 0.0], [-2.025, -2.722, 37.409]], "species": ["Au", "Au", "Au", "Au", "Au", "Au", "Au", "Au", "Au", "As", "As", "As", "As", "B", "B", "B", "B", "As", "As", "As", "As", "B", "B", "B", "B", "As", "As", "As", "As", "B", "B", "B", "B", "As", "As", "As", "As", "B", "B", "B", "B", "As", "As", "As", "As", "B", "B", "B", "B", "As", "As", "As", "As", "B", "B", "B", "B", "As", "As", "As", "As", "B", "B", "B", "B", "As", "As", "As", "As", "B", "B", "B", "B", "As", "As", "As", "As", "B", "B", "B", "B", "As", "As", "As", "As", "Au", "Au", "Au", "Au", "Au", "Au", "Au", "Au", "Au", "Au", "Au", "Au", "Au", "Au", "Au", "Au", "Au", "Au", "Au", "Au", "Au", "Au", "Au", "Au"], "cartesian_positions_angstrom": [[5.083, 1.691, -15.406], [6.518, 5.77, -15.41], [3.641, 4.377, -15.406], [2.339, 0.266, -15.342], [1.047, 3.112, -15.344], [4.473, 6.376, -13.591], [5.69, 3.777, -13.589], [1.697, 5.072, -13.272], [1.693, 1.691, -13.139], [1.698, 6.753, -11.382], [1.691, 3.4, -11.38], [5.063, 0.426, -11.334], [5.096, 2.964, -11.332], [6.761, 0.038, -10.193], [3.396, 3.352, -10.192], [6.762, 3.337, -10.165], [3.395, 0.053, -10.166], [6.739, 5.079, -9.026], [3.418, 5.081, -9.026], [0.035, 1.687, -8.926], [3.353, 1.703, -8.927], [1.693, 5.079, -7.827], [5.078, 5.08, -7.787], [5.078, 1.694, -7.763], [1.693, 1.694, -7.723], [5.078, 3.394, -6.58], [5.077, 6.765, -6.58], [1.69, 3.405, -6.58], [1.696, 6.754, -6.58], [3.384, 3.394, -5.385], [3.386, 6.761, -5.382], [-0.001, 3.395, -5.383], [0.001, 6.763, -5.384], [3.386, 5.078, -4.184], [3.384, 1.694, -4.192], [-0.001, 5.079, -4.184], [0.002, 1.694, -4.192], [5.077, 1.692, -2.992], [5.077, 5.077, -2.992], [1.692, 1.692, -2.992], [1.692, 5.077, -2.992], [5.077, 3.384, -1.795], [5.077, 6.769, -1.795], [1.692, 3.384, -1.795], [1.692, 6.769, -1.795], [0.0, 6.769, -0.598], [0.0, 3.384, -0.598], [3.384, 6.769, -0.598], [3.384, 3.384, -0.598], [0.0, 1.692, 0.598], [0.0, 5.077, 0.598], [3.384, 1.692, 0.598], [3.384, 5.077, 0.598], [1.692, 5.077, 1.795], [1.692, 1.692, 1.795], [5.077, 5.077, 1.795], [5.077, 1.692, 1.795], [1.692, 6.769, 2.992], [1.692, 3.384, 2.992], [5.077, 6.769, 2.992], [5.077, 3.384, 2.992], [3.39, 3.384, 4.188], [3.391, 6.768, 4.187], [-0.008, 3.382, 4.187], [-0.007, 6.767, 4.188], [3.4, 5.078, 5.384], [3.392, 1.691, 5.384], [-0.017, 5.072, 5.384], [-0.008, 1.691, 5.384], [1.691, 5.074, 6.528], [1.692, 1.69, 6.567], [5.075, 1.69, 6.592], [5.075, 5.074, 6.63], [1.683, 6.734, 7.731], [1.7, 3.415, 7.732], [5.074, 0.029, 7.829], [5.076, 3.351, 7.829], [0.047, 3.373, 8.969], [3.332, 0.006, 8.971], [0.033, 0.008, 8.996], [3.347, 3.369, 9.0], [0.417, 1.707, 10.136], [2.957, 1.671, 10.139], [6.75, 5.071, 10.18], [3.396, 5.078, 10.185], [1.687, 5.07, 11.946], [5.078, 5.075, 12.082], [6.368, 2.295, 12.392], [3.775, 1.077, 12.395], [3.12, 5.711, 14.143], [0.269, 4.42, 14.149], [5.774, 0.247, 14.211], [4.384, 3.117, 14.214], [1.689, 1.686, 14.205], [2.345, 3.739, 16.113], [6.441, 2.336, 16.154], [3.718, 1.026, 16.143], [1.046, 6.399, 16.113], [5.08, 5.063, 16.214], [0.364, 4.391, 18.106], [4.392, 3.033, 18.106], [1.703, 1.674, 18.102], [5.754, 0.32, 18.104], [3.04, 5.751, 18.113], [5.109, 5.088, 20.091], [2.399, 3.716, 20.067], [6.439, 2.354, 19.997], [3.706, 0.996, 20.068], [0.995, 6.388, 20.099]]}, "structure_relaxed_in_r2scan": {"lattice_angstrom": [[6.769, 0.0, 0.0], [0.0, 6.769, 0.0], [-2.046, -2.71, 37.347]], "species": ["Au", "Au", "Au", "Au", "Au", "Au", "Au", "Au", "Au", "As", "As", "As", "As", "B", "B", "B", "B", "As", "As", "As", "As", "B", "B", "B", "B", "As", "As", "As", "As", "B", "B", "B", "B", "As", "As", "As", "As", "B", "B", "B", "B", "As", "As", "As", "As", "B", "B", "B", "B", "As", "As", "As", "As", "B", "B", "B", "B", "As", "As", "As", "As", "B", "B", "B", "B", "As", "As", "As", "As", "B", "B", "B", "B", "As", "As", "As", "As", "B", "B", "B", "B", "As", "As", "As", "As", "Au", "Au", "Au", "Au", "Au", "Au", "Au", "Au", "Au", "Au", "Au", "Au", "Au", "Au", "Au", "Au", "Au", "Au", "Au", "Au", "Au", "Au", "Au", "Au"], "cartesian_positions_angstrom": [[5.096, 1.694, -15.406], [6.496, 5.805, -15.403], [3.664, 4.352, -15.416], [2.34, 0.247, -15.358], [1.056, 3.132, -15.357], [4.425, 6.356, -13.61], [5.725, 3.805, -13.608], [1.69, 5.081, -13.296], [1.69, 1.684, -13.152], [1.694, 6.752, -11.378], [1.69, 3.4, -11.391], [5.053, 0.4, -11.366], [5.101, 2.981, -11.366], [6.755, 0.033, -10.204], [3.397, 3.354, -10.209], [6.767, 3.335, -10.179], [3.388, 0.051, -10.175], [6.742, 5.073, -9.03], [3.411, 5.081, -9.03], [0.036, 1.685, -8.94], [3.35, 1.704, -8.941], [1.692, 5.077, -7.833], [5.077, 5.077, -7.798], [5.077, 1.695, -7.777], [1.693, 1.694, -7.73], [5.077, 3.392, -6.59], [5.077, 6.765, -6.592], [1.689, 3.404, -6.585], [1.696, 6.752, -6.586], [3.384, 3.393, -5.39], [3.387, 6.76, -5.388], [-0.002, 3.395, -5.388], [0.001, 6.762, -5.39], [3.388, 5.076, -4.186], [3.383, 1.692, -4.196], [-0.003, 5.078, -4.186], [0.002, 1.693, -4.196], [5.077, 1.692, -2.992], [5.077, 5.077, -2.992], [1.692, 1.692, -2.992], [1.692, 5.077, -2.992], [5.077, 3.384, -1.795], [5.077, 6.769, -1.795], [1.692, 3.384, -1.795], [1.692, 6.769, -1.795], [0.0, 6.769, -0.598], [0.0, 3.384, -0.598], [3.384, 6.769, -0.598], [3.384, 3.384, -0.598], [0.0, 1.692, 0.598], [0.0, 5.077, 0.598], [3.384, 1.692, 0.598], [3.384, 5.077, 0.598], [1.692, 5.077, 1.795], [1.692, 1.692, 1.795], [5.077, 5.077, 1.795], [5.077, 1.692, 1.795], [1.692, 6.769, 2.992], [1.692, 3.384, 2.992], [5.077, 6.769, 2.992], [5.077, 3.384, 2.992], [3.391, 3.385, 4.192], [3.392, 6.771, 4.189], [-0.007, 3.383, 4.19], [-0.006, 6.768, 4.192], [3.401, 5.081, 5.388], [3.389, 1.692, 5.392], [-0.016, 5.073, 5.389], [-0.004, 1.692, 5.394], [1.693, 5.077, 6.535], [1.694, 1.692, 6.579], [5.076, 1.692, 6.599], [5.076, 5.077, 6.634], [1.684, 6.735, 7.744], [1.704, 3.417, 7.743], [5.073, 0.027, 7.833], [5.079, 3.358, 7.831], [0.05, 3.382, 8.973], [3.335, 0.004, 8.984], [0.032, 0.012, 9.01], [3.354, 3.371, 9.013], [0.398, 1.722, 10.168], [2.981, 1.669, 10.178], [6.767, 5.07, 10.182], [3.394, 5.079, 10.193], [1.692, 5.066, 11.965], [5.089, 5.1, 12.086], [6.362, 2.304, 12.426], [3.805, 1.038, 12.423], [3.135, 5.706, 14.162], [0.257, 4.422, 14.166], [5.794, 0.256, 14.238], [4.361, 3.105, 14.237], [1.691, 1.654, 14.219], [2.325, 3.724, 16.098], [6.43, 2.347, 16.153], [3.732, 1.014, 16.155], [1.058, 6.388, 16.114], [5.074, 5.066, 16.222], [0.36, 4.388, 18.089], [4.366, 3.056, 18.086], [1.702, 1.656, 18.078], [5.769, 0.322, 18.07], [3.036, 5.754, 18.109], [5.098, 5.108, 20.06], [2.378, 3.711, 20.018], [6.42, 2.36, 19.944], [3.713, 1.02, 20.018], [0.982, 6.381, 20.069]]}}, {"contact_face": "(111)", "contact_strains_percent": [-1.5, -5.2], "area_angstrom2": 68.7, "formula": "As60Au52B54", "electron_barrier_eV": 1.09, "hole_barrier_eV": 0.67, "interface_energy_J_per_m2": 0.49, "k_mesh": [4, 4, 1], "largest_force_eV_per_angstrom": 0.062, "relaxation_settled": true, "thickest_mixed_layer_angstrom": 0.0, "contact_atoms": 52, "contact_atoms_over_3.6_angstrom_from_the_semiconductors": 40, "structure_from_the_learned_potential": {"lattice_angstrom": [[3.384, 6.769, 0.0], [-6.769, 6.769, 0.0], [-3.74, -0.363, 37.493]], "species": ["Au", "Au", "Au", "Au", "Au", "Au", "Au", "Au", "Au", "Au", "Au", "Au", "Au", "Au", "Au", "Au", "As", "As", "As", "As", "As", "As", "B", "B", "B", "B", "B", "B", "As", "As", "As", "As", "As", "As", "B", "B", "B", "B", "B", "B", "As", "As", "As", "As", "As", "As", "B", "B", "B", "B", "B", "B", "As", "As", "As", "As", "As", "As", "B", "B", "B", "B", "B", "B", "As", "As", "As", "As", "As", "As", "B", "B", "B", "B", "B", "B", "As", "As", "As", "As", "As", "As", "B", "B", "B", "B", "B", "B", "As", "As", "As", "As", "As", "As", "B", "B", "B", "B", "B", "B", "As", "As", "As", "As", "As", "As", "B", "B", "B", "B", "B", "B", "As", "As", "As", "As", "As", "As", "B", "B", "B", "B", "B", "B", "As", "As", "As", "As", "As", "As", "Au", "Au", "Au", "Au", "Au", "Au", "Au", "Au", "Au", "Au", "Au", "Au", "Au", "Au", "Au", "Au", "Au", "Au", "Au", "Au", "Au", "Au", "Au", "Au", "Au", "Au", "Au", "Au", "Au", "Au", "Au", "Au", "Au", "Au", "Au", "Au"], "cartesian_positions_angstrom": [[-0.71, 4.352, -15.593], [-4.094, 7.737, -15.593], [0.603, 9.16, -15.571], [-2.781, 12.545, -15.571], [-3.431, 5.066, -15.482], [-0.047, 1.681, -15.482], [-2.09, 9.837, -15.432], [1.294, 6.453, -15.431], [-4.793, 10.441, -15.418], [-1.409, 7.057, -15.417], [-5.027, 8.592, -13.187], [-1.642, 5.208, -13.187], [1.621, 8.304, -13.194], [-1.763, 11.688, -13.194], [1.707, 5.087, -13.116], [-1.678, 8.472, -13.116], [-1.693, 3.376, -11.475], [-5.076, 6.76, -11.474], [-1.686, 6.793, -11.324], [1.698, 3.408, -11.324], [1.689, 6.749, -11.312], [-1.694, 10.133, -11.312], [-3.411, 6.775, -10.2], [-0.028, 3.39, -10.201], [-3.352, 3.386, -10.195], [-6.737, 6.77, -10.196], [-0.002, 6.771, -10.139], [-3.386, 10.157, -10.14], [-3.381, 5.082, -8.988], [0.003, 1.697, -8.989], [-3.37, 11.859, -8.964], [-0.013, 5.069, -8.965], [-3.397, 8.456, -8.966], [0.015, 8.473, -8.964], [1.693, 5.08, -7.777], [-1.692, 8.463, -7.778], [-1.698, 5.081, -7.773], [-1.682, 1.693, -7.774], [-5.067, 5.078, -7.774], [-5.083, 8.466, -7.775], [-1.69, 6.772, -6.579], [1.696, 3.388, -6.579], [-1.69, 3.387, -6.579], [-1.692, 10.156, -6.58], [1.693, 6.772, -6.578], [-5.074, 6.773, -6.579], [0.002, -0.0, -5.383], [0.002, 3.388, -5.383], [0.001, 6.77, -5.381], [-3.384, 3.384, -5.383], [-3.383, 6.772, -5.382], [-3.383, 10.156, -5.381], [0.0, 1.694, -4.188], [0.001, 5.079, -4.186], [0.001, 8.463, -4.186], [-3.384, 5.078, -4.188], [-3.384, 8.463, -4.186], [-3.384, 11.848, -4.186], [-5.077, 5.077, -2.992], [-5.077, 8.461, -2.992], [1.692, 5.077, -2.992], [-1.692, 1.692, -2.992], [-1.692, 5.077, -2.992], [-1.692, 8.461, -2.992], [-5.077, 6.769, -1.795], [-5.077, 10.154, -1.795], [1.692, 6.769, -1.795], [-1.692, 3.384, -1.795], [-1.692, 6.769, -1.795], [-1.692, 10.154, -1.795], [-3.384, 3.384, -0.598], [-3.384, 6.769, -0.598], [-3.384, 10.154, -0.598], [0.0, 0.0, -0.598], [0.0, 3.384, -0.598], [0.0, 6.769, -0.598], [-3.384, 5.077, 0.598], [-3.384, 8.461, 0.598], [-3.384, 11.846, 0.598], [0.0, 1.692, 0.598], [0.0, 5.077, 0.598], [0.0, 8.461, 0.598], [-1.692, 1.692, 1.795], [-1.692, 5.077, 1.795], [-1.692, 8.461, 1.795], [-5.077, 5.077, 1.795], [-5.077, 8.461, 1.795], [1.692, 5.077, 1.795], [-1.692, 3.384, 2.992], [-1.692, 6.769, 2.992], [-1.692, 10.154, 2.992], [-5.077, 6.769, 2.992], [-5.077, 10.154, 2.992], [1.692, 6.769, 2.992], [-0.002, -0.001, 4.188], [0.001, 3.383, 4.188], [-0.001, 6.768, 4.188], [-3.387, 3.384, 4.188], [-3.384, 6.768, 4.188], [-3.385, 10.152, 4.188], [0.0, 1.691, 5.384], [0.001, 5.076, 5.383], [-0.0, 8.46, 5.383], [-3.385, 5.076, 5.384], [-3.384, 8.46, 5.384], [-3.385, 11.844, 5.383], [-5.076, 8.451, 6.579], [-1.691, 5.066, 6.578], [-5.079, 5.082, 6.579], [-1.694, 1.698, 6.579], [-1.692, 8.458, 6.582], [1.692, 5.074, 6.583], [-1.703, 6.752, 7.77], [-1.685, 10.164, 7.769], [1.7, 6.781, 7.769], [1.682, 3.368, 7.769], [-1.693, 3.384, 7.793], [-5.078, 6.767, 7.792], [-0.003, 6.764, 8.944], [-3.388, 10.148, 8.945], [-3.389, 3.412, 9.001], [-0.004, 0.027, 9.002], [0.001, 3.351, 9.004], [-3.384, 6.735, 9.004], [-0.028, 8.454, 10.117], [-3.412, 11.839, 10.117], [0.025, 5.079, 10.124], [-3.359, 8.462, 10.124], [-3.392, 5.073, 10.278], [-0.008, 1.689, 10.278], [-1.685, 8.462, 11.928], [1.698, 5.078, 11.928], [-1.548, 5.119, 11.998], [-1.847, 11.768, 12.0], [-4.933, 8.504, 11.998], [1.537, 8.384, 12.0], [-3.086, 8.731, 14.238], [0.299, 5.347, 14.238], [-3.691, 11.432, 14.232], [-0.307, 8.048, 14.233], [-1.692, 3.323, 14.287], [-5.077, 6.708, 14.287], [2.404, 7.358, 14.37], [-0.98, 10.742, 14.37], [-2.407, 6.046, 14.404], [0.978, 2.661, 14.404], [-2.621, 10.331, 16.839], [-3.286, 13.039, 16.876], [0.763, 6.946, 16.84], [-4.634, 8.294, 16.886], [-0.58, 2.21, 16.918], [0.099, 9.655, 16.876], [1.454, 4.247, 16.848], [-1.249, 4.91, 16.886], [-3.964, 5.595, 16.918], [-1.93, 7.631, 16.848], [-2.183, 11.925, 19.422], [-6.228, 7.86, 19.467], [1.202, 8.54, 19.422], [-4.209, 9.887, 19.411], [-0.147, 3.787, 19.45], [-2.844, 4.476, 19.467], [1.884, 5.822, 19.38], [-0.824, 6.503, 19.412], [-3.532, 7.171, 19.45], [-1.5, 9.206, 19.38]]}, "structure_relaxed_in_r2scan": {"lattice_angstrom": [[3.384, 6.769, 0.0], [-6.769, 6.769, 0.0], [-3.702, -0.373, 37.511]], "species": ["Au", "Au", "Au", "Au", "Au", "Au", "Au", "Au", "Au", "Au", "Au", "Au", "Au", "Au", "Au", "Au", "As", "As", "As", "As", "As", "As", "B", "B", "B", "B", "B", "B", "As", "As", "As", "As", "As", "As", "B", "B", "B", "B", "B", "B", "As", "As", "As", "As", "As", "As", "B", "B", "B", "B", "B", "B", "As", "As", "As", "As", "As", "As", "B", "B", "B", "B", "B", "B", "As", "As", "As", "As", "As", "As", "B", "B", "B", "B", "B", "B", "As", "As", "As", "As", "As", "As", "B", "B", "B", "B", "B", "B", "As", "As", "As", "As", "As", "As", "B", "B", "B", "B", "B", "B", "As", "As", "As", "As", "As", "As", "B", "B", "B", "B", "B", "B", "As", "As", "As", "As", "As", "As", "B", "B", "B", "B", "B", "B", "As", "As", "As", "As", "As", "As", "Au", "Au", "Au", "Au", "Au", "Au", "Au", "Au", "Au", "Au", "Au", "Au", "Au", "Au", "Au", "Au", "Au", "Au", "Au", "Au", "Au", "Au", "Au", "Au", "Au", "Au", "Au", "Au", "Au", "Au", "Au", "Au", "Au", "Au", "Au", "Au"], "cartesian_positions_angstrom": [[-0.701, 4.364, -15.619], [-4.085, 7.748, -15.619], [0.632, 9.14, -15.619], [-2.753, 12.524, -15.618], [-3.414, 5.06, -15.483], [-0.03, 1.675, -15.483], [-2.07, 9.83, -15.408], [1.314, 6.445, -15.408], [-4.783, 10.443, -15.374], [-1.399, 7.058, -15.373], [-5.036, 8.567, -13.188], [-1.652, 5.182, -13.188], [1.622, 8.342, -13.196], [-1.763, 11.726, -13.196], [1.694, 5.096, -13.082], [-1.691, 8.481, -13.082], [-1.696, 3.379, -11.437], [-5.081, 6.763, -11.437], [-1.686, 6.774, -11.316], [1.699, 3.39, -11.316], [1.686, 6.779, -11.301], [-1.699, 10.164, -11.301], [-3.406, 6.766, -10.194], [-0.022, 3.383, -10.194], [-3.362, 3.388, -10.187], [-6.747, 6.772, -10.187], [-0.003, 6.771, -10.141], [-3.388, 10.156, -10.141], [-3.383, 5.079, -8.979], [0.001, 1.694, -8.98], [-3.381, 11.856, -8.964], [-0.008, 5.068, -8.968], [-3.392, 8.453, -8.968], [0.004, 8.472, -8.965], [1.69, 5.077, -7.774], [-1.694, 8.462, -7.775], [-1.697, 5.079, -7.772], [-1.688, 1.691, -7.774], [-5.072, 5.076, -7.773], [-5.082, 8.463, -7.773], [-1.692, 6.77, -6.578], [1.693, 3.385, -6.578], [-1.693, 3.384, -6.579], [-1.694, 10.153, -6.578], [1.691, 6.769, -6.578], [-5.077, 6.77, -6.579], [-0.001, -0.003, -5.383], [-0.0, 3.386, -5.384], [-0.0, 6.769, -5.381], [-3.385, 3.382, -5.383], [-3.385, 6.77, -5.383], [-3.385, 10.154, -5.381], [-0.0, 1.692, -4.189], [0.0, 5.077, -4.186], [-0.0, 8.46, -4.186], [-3.385, 5.076, -4.188], [-3.384, 8.461, -4.187], [-3.385, 11.845, -4.186], [-5.077, 5.077, -2.992], [-5.077, 8.461, -2.992], [1.692, 5.077, -2.992], [-1.692, 1.692, -2.992], [-1.692, 5.077, -2.992], [-1.692, 8.461, -2.992], [-5.077, 6.769, -1.795], [-5.077, 10.154, -1.795], [1.692, 6.769, -1.795], [-1.692, 3.384, -1.795], [-1.692, 6.769, -1.795], [-1.692, 10.154, -1.795], [-3.384, 3.384, -0.598], [-3.384, 6.769, -0.598], [-3.384, 10.154, -0.598], [0.0, 0.0, -0.598], [0.0, 3.384, -0.598], [0.0, 6.769, -0.598], [-3.384, 5.077, 0.598], [-3.384, 8.461, 0.598], [-3.384, 11.846, 0.598], [0.0, 1.692, 0.598], [0.0, 5.077, 0.598], [0.0, 8.461, 0.598], [-1.692, 1.692, 1.795], [-1.692, 5.077, 1.795], [-1.692, 8.461, 1.795], [-5.077, 5.077, 1.795], [-5.077, 8.461, 1.795], [1.692, 5.077, 1.795], [-1.692, 3.384, 2.992], [-1.692, 6.769, 2.992], [-1.692, 10.154, 2.992], [-5.077, 6.769, 2.992], [-5.077, 10.154, 2.992], [1.692, 6.769, 2.992], [-0.002, -0.001, 4.186], [0.001, 3.384, 4.186], [-0.0, 6.768, 4.185], [-3.386, 3.383, 4.186], [-3.383, 6.769, 4.186], [-3.385, 10.153, 4.185], [0.0, 1.691, 5.38], [0.001, 5.077, 5.381], [-0.001, 8.458, 5.381], [-3.385, 5.076, 5.38], [-3.384, 8.462, 5.381], [-3.385, 11.843, 5.381], [-5.076, 8.455, 6.574], [-1.692, 5.07, 6.573], [-5.078, 5.078, 6.573], [-1.693, 1.695, 6.573], [-1.693, 8.46, 6.575], [1.692, 5.076, 6.576], [-1.703, 6.76, 7.764], [-1.684, 10.158, 7.766], [1.7, 6.774, 7.766], [1.682, 3.376, 7.764], [-1.693, 3.382, 7.779], [-5.078, 6.766, 7.778], [-0.002, 6.767, 8.941], [-3.387, 10.151, 8.941], [-3.382, 3.403, 8.991], [0.003, 0.019, 8.991], [-0.004, 3.36, 8.989], [-3.389, 6.744, 8.989], [0.0, 8.452, 10.115], [-3.384, 11.836, 10.115], [-0.008, 5.079, 10.111], [-3.392, 8.463, 10.111], [-3.382, 5.073, 10.243], [0.002, 1.689, 10.243], [-1.698, 8.456, 11.89], [1.686, 5.072, 11.89], [-1.577, 5.129, 11.996], [-1.807, 11.76, 11.994], [-4.962, 8.513, 11.996], [1.577, 8.375, 11.994], [-3.089, 8.743, 14.214], [0.296, 5.358, 14.214], [-3.705, 11.456, 14.204], [-0.321, 8.071, 14.204], [-1.708, 3.34, 14.294], [-5.093, 6.724, 14.294], [2.379, 7.384, 14.409], [-1.006, 10.768, 14.409], [-2.403, 6.052, 14.431], [0.981, 2.668, 14.431], [-2.629, 10.344, 16.83], [-3.286, 13.052, 16.896], [0.755, 6.959, 16.83], [-4.637, 8.308, 16.895], [-0.577, 2.225, 16.942], [0.098, 9.668, 16.896], [1.45, 4.264, 16.835], [-1.252, 4.923, 16.895], [-3.961, 5.61, 16.942], [-1.935, 7.649, 16.835], [-2.165, 11.913, 19.432], [-6.206, 7.847, 19.491], [1.22, 8.528, 19.432], [-4.193, 9.877, 19.414], [-0.131, 3.77, 19.471], [-2.822, 4.463, 19.491], [1.898, 5.814, 19.367], [-0.809, 6.492, 19.414], [-3.516, 7.155, 19.471], [-1.487, 9.198, 19.367]]}}, {"contact_face": "(110)", "contact_strains_percent": [0.5, -5.2], "area_angstrom2": 68.7, "formula": "As60Au54B54", "electron_barrier_eV": 1.33, "hole_barrier_eV": 0.43, "interface_energy_J_per_m2": 0.8, "rough_electron_barriers_at_the_semiconductors_upper_and_lower_faces_from_the_field_in_its_middle_eV": [1.24, 1.42], "k_mesh": [4, 4, 1], "largest_force_eV_per_angstrom": 0.043, "relaxation_settled": true, "thickest_mixed_layer_angstrom": 0.0, "contact_atoms": 54, "contact_atoms_over_3.6_angstrom_from_the_semiconductors": 41, "structure_from_the_learned_potential": {"lattice_angstrom": [[6.769, 0.0, 0.0], [0.0, 10.154, 0.0], [1.859, 5.043, 38.362]], "species": ["Au", "Au", "Au", "Au", "Au", "Au", "Au", "Au", "Au", "Au", "Au", "Au", "Au", "Au", "Au", "Au", "Au", "Au", "As", "As", "As", "As", "As", "As", "B", "B", "B", "B", "B", "B", "As", "As", "As", "As", "As", "As", "B", "B", "B", "B", "B", "B", "As", "As", "As", "As", "As", "As", "B", "B", "B", "B", "B", "B", "As", "As", "As", "As", "As", "As", "B", "B", "B", "B", "B", "B", "As", "As", "As", "As", "As", "As", "B", "B", "B", "B", "B", "B", "As", "As", "As", "As", "As", "As", "B", "B", "B", "B", "B", "B", "As", "As", "As", "As", "As", "As", "B", "B", "B", "B", "B", "B", "As", "As", "As", "As", "As", "As", "B", "B", "B", "B", "B", "B", "As", "As", "As", "As", "As", "As", "B", "B", "B", "B", "B", "B", "As", "As", "As", "As", "As", "As", "Au", "Au", "Au", "Au", "Au", "Au", "Au", "Au", "Au", "Au", "Au", "Au", "Au", "Au", "Au", "Au", "Au", "Au", "Au", "Au", "Au", "Au", "Au", "Au", "Au", "Au", "Au", "Au", "Au", "Au", "Au", "Au", "Au", "Au", "Au", "Au"], "cartesian_positions_angstrom": [[3.765, 9.247, -16.705], [1.607, 5.97, -16.763], [6.024, 7.663, -16.732], [3.849, 4.274, -16.682], [1.461, 0.77, -16.572], [6.072, 2.522, -16.54], [3.777, 1.59, -15.254], [6.211, 5.196, -15.224], [1.56, 3.381, -15.086], [3.68, 6.772, -15.02], [6.108, 10.036, -14.956], [0.745, 7.523, -14.426], [2.616, 9.402, -14.22], [4.142, 4.115, -13.897], [5.061, 8.212, -13.138], [1.652, 5.352, -13.1], [1.635, 1.494, -13.056], [5.278, 1.786, -12.966], [1.657, 3.438, -11.468], [5.152, 10.043, -11.406], [5.027, 3.784, -11.389], [1.748, 9.772, -11.364], [5.068, 6.504, -11.302], [1.677, 7.075, -11.292], [6.768, 3.464, -10.231], [3.339, 3.446, -10.223], [3.439, 10.089, -10.202], [0.035, 10.074, -10.18], [3.381, 6.778, -10.113], [6.758, 6.784, -10.109], [6.774, 1.701, -9.069], [3.39, 1.698, -9.067], [3.334, 5.082, -8.944], [0.021, 5.086, -8.944], [3.426, 8.46, -8.925], [6.754, 8.456, -8.911], [1.696, 1.704, -7.84], [5.08, 1.692, -7.839], [5.066, 5.08, -7.778], [1.705, 8.457, -7.754], [1.682, 5.078, -7.73], [5.084, 8.464, -7.717], [5.078, 3.376, -6.604], [1.694, 0.02, -6.6], [1.692, 3.37, -6.586], [5.079, 0.025, -6.584], [5.077, 6.762, -6.558], [1.695, 6.772, -6.553], [3.384, 0.016, -5.39], [3.388, 3.375, -5.392], [3.386, 6.767, -5.367], [0.004, 0.014, -5.389], [-0.002, 3.376, -5.39], [0.0, 6.768, -5.369], [3.385, 1.695, -4.185], [3.386, 5.07, -4.187], [3.385, 8.47, -4.19], [0.0, 1.695, -4.185], [0.001, 5.072, -4.187], [0.0, 8.469, -4.19], [5.077, 8.461, -2.992], [5.077, 1.692, -2.992], [5.077, 5.077, -2.992], [1.692, 8.461, -2.992], [1.692, 1.692, -2.992], [1.692, 5.077, -2.992], [5.077, 0.0, -1.795], [5.077, 3.384, -1.795], [5.077, 6.769, -1.795], [1.692, 0.0, -1.795], [1.692, 3.384, -1.795], [1.692, 6.769, -1.795], [0.0, 6.769, -0.598], [0.0, 0.0, -0.598], [0.0, 3.384, -0.598], [3.384, 6.769, -0.598], [3.384, 0.0, -0.598], [3.384, 3.384, -0.598], [0.0, 8.461, 0.598], [0.0, 1.692, 0.598], [0.0, 5.077, 0.598], [3.384, 8.461, 0.598], [3.384, 1.692, 0.598], [3.384, 5.077, 0.598], [1.692, 5.077, 1.795], [1.692, 8.461, 1.795], [1.692, 1.692, 1.795], [5.077, 5.077, 1.795], [5.077, 8.461, 1.795], [5.077, 1.692, 1.795], [1.692, 6.769, 2.992], [1.692, 0.0, 2.992], [1.692, 3.384, 2.992], [5.077, 6.769, 2.992], [5.077, 0.0, 2.992], [5.077, 3.384, 2.992], [3.384, 3.383, 4.182], [3.38, 6.768, 4.188], [3.388, -0.002, 4.188], [-0.001, 3.383, 4.183], [0.004, 6.764, 4.192], [-0.006, 0.002, 4.192], [3.379, 5.072, 5.378], [3.385, 8.46, 5.388], [3.39, 1.694, 5.377], [-0.002, 5.064, 5.388], [-0.0, 8.46, 5.386], [0.001, 1.701, 5.389], [1.705, 1.687, 6.568], [5.063, 5.076, 6.568], [1.69, 8.486, 6.584], [5.078, 8.432, 6.585], [1.696, 5.05, 6.588], [5.071, 1.713, 6.588], [1.668, 6.777, 7.732], [5.098, 10.141, 7.732], [1.706, 3.327, 7.802], [5.059, 3.437, 7.804], [5.052, 6.723, 7.81], [1.715, 0.042, 7.812], [6.767, 3.38, 8.954], [3.308, 6.727, 8.962], [3.458, 0.033, 8.964], [0.008, 6.733, 8.974], [6.756, 0.031, 8.976], [3.38, 3.381, 9.079], [3.383, 8.457, 10.098], [6.766, 8.459, 10.112], [6.458, 1.73, 10.17], [0.305, 5.032, 10.169], [3.842, 1.658, 10.22], [2.918, 5.104, 10.218], [1.651, 8.546, 11.885], [5.116, 8.357, 11.885], [0.925, 2.308, 12.389], [5.838, 4.426, 12.395], [3.29, 0.832, 12.555], [3.48, 5.919, 12.547], [3.39, 3.376, 13.802], [1.213, 5.104, 13.994], [5.561, 1.645, 14.003], [3.386, 8.452, 13.999], [1.005, 10.068, 14.058], [5.764, 6.829, 14.049], [1.14, 2.528, 15.401], [5.648, 4.231, 15.406], [3.415, 5.927, 15.505], [3.362, 0.821, 15.513], [5.609, 9.278, 15.576], [1.158, 7.612, 15.563], [1.123, -0.007, 17.092], [1.127, 5.055, 17.04], [5.663, 1.705, 17.022], [3.382, 8.437, 17.125], [5.645, 6.738, 17.105], [3.399, 3.386, 16.987], [5.642, 9.28, 18.66], [5.645, 4.218, 18.578], [3.41, 0.851, 18.558], [1.125, 7.579, 18.658], [3.376, 5.89, 18.61], [1.153, 2.549, 18.545], [3.385, 8.409, 20.195], [3.382, 3.378, 20.127], [1.172, -0.009, 20.11], [5.629, 6.723, 20.183], [1.13, 5.062, 20.164], [5.668, 1.69, 20.079]]}, "structure_relaxed_in_r2scan": {"lattice_angstrom": [[6.769, 0.0, 0.0], [0.0, 10.154, 0.0], [1.87, 5.041, 38.236]], "species": ["Au", "Au", "Au", "Au", "Au", "Au", "Au", "Au", "Au", "Au", "Au", "Au", "Au", "Au", "Au", "Au", "Au", "Au", "As", "As", "As", "As", "As", "As", "B", "B", "B", "B", "B", "B", "As", "As", "As", "As", "As", "As", "B", "B", "B", "B", "B", "B", "As", "As", "As", "As", "As", "As", "B", "B", "B", "B", "B", "B", "As", "As", "As", "As", "As", "As", "B", "B", "B", "B", "B", "B", "As", "As", "As", "As", "As", "As", "B", "B", "B", "B", "B", "B", "As", "As", "As", "As", "As", "As", "B", "B", "B", "B", "B", "B", "As", "As", "As", "As", "As", "As", "B", "B", "B", "B", "B", "B", "As", "As", "As", "As", "As", "As", "B", "B", "B", "B", "B", "B", "As", "As", "As", "As", "As", "As", "B", "B", "B", "B", "B", "B", "As", "As", "As", "As", "As", "As", "Au", "Au", "Au", "Au", "Au", "Au", "Au", "Au", "Au", "Au", "Au", "Au", "Au", "Au", "Au", "Au", "Au", "Au", "Au", "Au", "Au", "Au", "Au", "Au", "Au", "Au", "Au", "Au", "Au", "Au", "Au", "Au", "Au", "Au", "Au", "Au"], "cartesian_positions_angstrom": [[3.751, 9.241, -16.691], [1.61, 5.965, -16.749], [6.008, 7.654, -16.722], [3.853, 4.27, -16.664], [1.443, 0.768, -16.541], [6.061, 2.537, -16.512], [3.765, 1.603, -15.245], [6.214, 5.204, -15.202], [1.568, 3.388, -15.097], [3.684, 6.776, -15.017], [6.07, 10.011, -14.98], [0.771, 7.532, -14.42], [2.643, 9.423, -14.17], [4.149, 4.118, -13.864], [5.074, 8.219, -13.139], [1.647, 5.34, -13.094], [1.663, 1.528, -13.033], [5.293, 1.766, -12.94], [1.655, 3.442, -11.45], [5.148, 10.045, -11.385], [5.026, 3.772, -11.374], [1.744, 9.764, -11.367], [5.064, 6.5, -11.307], [1.677, 7.083, -11.294], [6.754, 3.452, -10.237], [3.344, 3.434, -10.228], [3.428, 10.091, -10.213], [0.044, 10.078, -10.195], [3.382, 6.778, -10.138], [6.756, 6.785, -10.134], [6.773, 1.697, -9.077], [3.388, 1.692, -9.073], [3.333, 5.085, -8.961], [0.019, 5.09, -8.96], [3.428, 8.454, -8.941], [6.755, 8.452, -8.928], [1.695, 1.699, -7.843], [5.079, 1.688, -7.845], [5.066, 5.079, -7.789], [1.704, 8.458, -7.766], [1.681, 5.078, -7.743], [5.085, 8.463, -7.73], [5.077, 3.374, -6.614], [1.693, 0.015, -6.605], [1.692, 3.369, -6.597], [5.077, 0.021, -6.591], [5.076, 6.76, -6.567], [1.695, 6.774, -6.563], [3.383, 0.014, -5.394], [3.388, 3.375, -5.398], [3.386, 6.766, -5.372], [0.003, 0.013, -5.394], [-0.003, 3.375, -5.398], [0.0, 6.767, -5.374], [3.385, 1.694, -4.19], [3.385, 5.07, -4.191], [3.385, 8.468, -4.192], [-0.0, 1.694, -4.19], [0.001, 5.071, -4.192], [-0.001, 8.467, -4.192], [5.077, 8.461, -2.992], [5.077, 1.692, -2.992], [5.077, 5.077, -2.992], [1.692, 8.461, -2.992], [1.692, 1.692, -2.992], [1.692, 5.077, -2.992], [5.077, 0.0, -1.795], [5.077, 3.384, -1.795], [5.077, 6.769, -1.795], [1.692, 0.0, -1.795], [1.692, 3.384, -1.795], [1.692, 6.769, -1.795], [0.0, 6.769, -0.598], [0.0, 0.0, -0.598], [0.0, 3.384, -0.598], [3.384, 6.769, -0.598], [3.384, 0.0, -0.598], [3.384, 3.384, -0.598], [0.0, 8.461, 0.598], [0.0, 1.692, 0.598], [0.0, 5.077, 0.598], [3.384, 8.461, 0.598], [3.384, 1.692, 0.598], [3.384, 5.077, 0.598], [1.692, 5.077, 1.795], [1.692, 8.461, 1.795], [1.692, 1.692, 1.795], [5.077, 5.077, 1.795], [5.077, 8.461, 1.795], [5.077, 1.692, 1.795], [1.692, 6.769, 2.992], [1.692, 0.0, 2.992], [1.692, 3.384, 2.992], [5.077, 6.769, 2.992], [5.077, 0.0, 2.992], [5.077, 3.384, 2.992], [3.384, 3.383, 4.188], [3.379, 6.767, 4.19], [3.39, -0.001, 4.19], [-0.0, 3.384, 4.19], [0.007, 6.764, 4.194], [-0.007, 0.003, 4.194], [3.376, 5.073, 5.385], [3.384, 8.46, 5.388], [3.392, 1.693, 5.385], [0.001, 5.066, 5.396], [-0.001, 8.46, 5.387], [-0.002, 1.7, 5.395], [1.704, 1.685, 6.573], [5.063, 5.079, 6.574], [1.689, 8.486, 6.585], [5.078, 8.432, 6.585], [1.695, 5.05, 6.599], [5.072, 1.714, 6.599], [1.67, 6.779, 7.74], [5.096, 10.139, 7.741], [1.706, 3.328, 7.808], [5.061, 3.434, 7.809], [5.055, 6.731, 7.808], [1.712, 0.034, 7.808], [6.768, 3.379, 8.971], [3.315, 6.737, 8.973], [3.451, 0.027, 8.974], [0.01, 6.735, 8.985], [6.757, 0.027, 8.985], [3.383, 3.381, 9.09], [3.382, 8.459, 10.11], [6.769, 8.457, 10.11], [6.468, 1.723, 10.195], [0.299, 5.037, 10.192], [3.82, 1.649, 10.242], [2.944, 5.113, 10.237], [1.645, 8.584, 11.892], [5.12, 8.33, 11.889], [0.912, 2.31, 12.41], [5.855, 4.449, 12.401], [3.282, 0.82, 12.589], [3.49, 5.936, 12.579], [3.392, 3.378, 13.795], [1.22, 5.112, 14.023], [5.553, 1.634, 14.036], [3.382, 8.452, 14.007], [0.997, 10.072, 14.087], [5.767, 6.83, 14.078], [1.15, 2.537, 15.403], [5.64, 4.228, 15.407], [3.424, 5.946, 15.522], [3.35, 0.803, 15.535], [5.602, 9.274, 15.603], [1.16, 7.614, 15.587], [1.113, -0.012, 17.072], [1.126, 5.053, 17.021], [5.667, 1.718, 16.993], [3.379, 8.433, 17.139], [5.651, 6.74, 17.087], [3.401, 3.393, 16.94], [5.635, 9.268, 18.627], [5.644, 4.228, 18.534], [3.412, 0.873, 18.497], [1.127, 7.587, 18.632], [3.377, 5.874, 18.563], [1.159, 2.545, 18.488], [3.385, 8.403, 20.153], [3.376, 3.376, 20.08], [1.176, -0.006, 20.04], [5.631, 6.724, 20.113], [1.134, 5.061, 20.1], [5.668, 1.694, 19.993]]}}], "notes_on_the_results": {"notes": ["in cells 1, 2 and 3 the two interfaces together are rich in the semiconductor's anions, as the search could choose among a face's endings and add atoms; a real contact with fewer to draw on could have another barrier", "the chemical potentials given are in the middle of the range that the two crystals allow; the search could add or remove atoms at those, as if from a reservoir, and the interface energy includes what that gained; had the two crystals been their only source, with pure elements left over, the same cells would give about 0.7 J/m², or less if those elements reacted in turn"]}, "run_times": ["structure search with the learned potential PET-MAD, 3 runs (109 to 168 atoms): 618 to 1,075 s each on 16 vCPUs (AMD EPYC).", "r²SCAN relaxation in our DFT code, 3 runs (109 to 168 atoms): 83 to 198 s each on 16 vCPUs (AMD EPYC).", "r²SCAN single point in our DFT code (109 atoms): 323 s on 16 vCPUs (Intel Xeon).", "r²SCAN single point in our DFT code, 2 runs (166 to 168 atoms): 306 to 355 s each on 16 vCPUs (AMD EPYC)."]}